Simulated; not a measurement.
{"formula": "VFeSb", "space_group": "F-43m", "property": "magnetic ordering temperature, exchange couplings and magnons", "method": {"name": "r²SCAN linear response, with a classical Monte Carlo", "program": "The DFT code and UppASD 6.0.2"}, "notes": ["The spins are turned slightly, with all the electrons free to relax, and the energy is mapped on E = −Σ J e·e over pairs of unit vectors, so a positive J favours parallel spins.", "The response is on a k-mesh of 1,728 points, with 42 empty bands and a smearing of 0.1 eV.", "The Curie–Weiss temperature is much rougher than an ordering temperature, and can have the wrong sign where couplings compete.", "A coupling's neighbours are the number of such pairs that an atom of its first site has, on average.", "The values leave out spin–orbit coupling.", "The remaining notes are on the crystal's structure and ground state.", "r²SCAN puts the magnetic metals Cr, Fe and Co too low in energy beside many of their compounds, so one that has been made can seem unstable, most of all where that element is among its competing phases.", "r²SCAN can give a metal moments that are too large, or that the real one lacks, and can choose the wrong order.", "r²SCAN's large moments on V made several metals' volumes over 5% too large in our tests."], "caution": "Some of these results are doubtful; see the notes after them.", "values": {"curie_temperature_K": 847, "mean_field_temperature_K": 1950, "curie_weiss_temperature_K": -6080, "model_keeps_the_order": true, "magnon_bandwidth_meV": 634, "mean_spins_with_what_they_induce_μB": {"V": 1.46, "Fe": 1.46}, "chief_couplings": [{"pair": "V–Fe", "distance_Å": 2.54, "neighbours": 4, "spins": "opposed", "J_meV": -177.7}, {"pair": "V–Fe", "distance_Å": 4.86, "neighbours": 12, "spins": "opposed", "J_meV": -20.5}, {"pair": "V–Fe", "distance_Å": 6.38, "neighbours": 12, "spins": "opposed", "J_meV": -3.8}, {"pair": "V–V", "distance_Å": 4.14, "neighbours": 12, "spins": "parallel", "J_meV": -32.8}, {"pair": "Fe–Fe", "distance_Å": 4.14, "neighbours": 12, "spins": "parallel", "J_meV": -35.9}, {"pair": "Fe–Fe", "distance_Å": 5.86, "neighbours": 6, "spins": "parallel", "J_meV": -13.2}]}, "structure": {"cell": {"a": 5.856}, "sites": [["V", "4a", 0, 0, 0], ["Fe", "4c", 0.25, 0.25, 0.25], ["Sb", "4b", 0.5, 0.5, 0.5]], "relaxed_in": "r²SCAN", "starting_structure": "a calculated one from the Materials Project"}, "ground_state": {"method": "r²SCAN", "program": "dft", "energy_above_hull_meV_per_atom": 66, "magnetic_order": "ferrimagnetic"}, "notes_on_the_results": {"notes": ["In this calculation it is a metal.", "All of one atom's couplings add up to: V +567, Fe +436 meV. In such a sum each counts as positive where it favours this order. The model fades them out between 7 and 14 Å, and each sum is of the faded ones, though the chief couplings are given whole. In the model, parallel spins lie 1040 meV per spin above this order, with the structure held.", "In the model this order is stable against every small turn, so no spiral, canting or other order lies lower.", "Couplings that oppose this order cancel 52% of those that favour it. The Monte Carlo's figure is sensitive to errors in that share.", "The magnons are from linear spin-wave theory without anisotropy, and long waves travel at 170 km/s. The higher magnons would be broadened by the electrons' spin flips.", "The remaining notes are on the crystal's structure and ground state.", "Learned potentials relaxed some other structures of this formula and put them higher, and DFT didn't calculate them, so one may still be lower."]}, "run_times": {"this_property": ["r²SCAN single point (3 atoms, 7×7×7 k-mesh, spin-polarised, light settings): 9 s on 4 vCPUs (AMD EPYC).", "r²SCAN single point with exchange couplings (3 atoms, 12×12×12 k-mesh, spin-polarised): 2.0 min on 16 vCPUs (AMD EPYC).", "UppASD, classical Heisenberg Monte Carlo temperature scan with the model's ground state and spin waves (2 spins and 464 couplings per cell, supercells of some thousands of spins): 20 s on 16 vCPUs (Intel Xeon).", "Together these used 38 vCPU-minutes."]}}